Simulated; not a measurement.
{"formula": "Ti4Pd2Zn", "space_group": "R-3m", "property": "relaxed structure and formation energy", "method": {"name": "r²SCAN", "program": "dft", "known_error": "On alloys and other crystals with few anions or none in our tests, it missed measured formation enthalpies by 0.05 eV per atom and volumes by 1.5% on average. Its competing phases and elements may have used any of our builds. Put on one zero, their energies agreed within 0.13 meV per atom in nine of ten, but about one magnetic run in fifty ended in another state."}, "notes": ["A learned potential took the relaxation's first steps, and DFT finished it. No distortion of lower symmetry was looked for, except any that an order of spins or orbitals brings, so the crystal may be unstable against one.", "The hull is built from a list of measured and predicted phases of these elements, in the same method. Most of those were relaxed by a learned potential and then loosely by DFT, which in a few left the potential's cell as it was.", "In our tests the cohesive energies of 22 transition metals missed by 0.4 eV per atom on average, and a compound carries its elements' errors in proportion.", "The states at the Fermi level are averaged over about 0.1 eV.", "A label such as Ti1 counts that element's sites, in the structure's order.", "The formation energy is relative to ω-Ti (lower in r²SCAN than its usual form), fcc Pd (ferromagnetic in r²SCAN, unlike the real metal; the moments lower that metal by about 10 meV per Pd atom) and hcp Zn.", "Our list of phases has no other structure of this formula, so none was compared.", "r²SCAN can give a metal moments that are too large, or that the real one lacks, and can choose the wrong order."], "structure": {"cell": {"a": 4.407, "c": 19.407}, "sites": [["Ti", "6c", 0, 0, 0.1438], ["Ti", "6c", 0, 0, 0.4256], ["Pd", "6c", 0, 0, 0.2836], ["Zn", "3a", 0, 0, 0]], "relaxed_in": "r²SCAN", "before_relaxation": {"source": "a calculated one from the Alexandria database", "space_group": "R-3m", "cell": {"a": 4.436, "c": 19.435}, "sites": [["Ti", "6c", 0, 0, 0.145], ["Ti", "6c", 0, 0, 0.4269], ["Pd", "6c", 0, 0, 0.2834], ["Zn", "3a", 0, 0, 0]]}}, "values": {"formation_energy_eV_per_atom": -0.387, "energy_above_hull_meV_per_atom": 54, "cohesive_energy_eV_per_atom": 4.45, "band_gap_eV": 0.0, "states_at_fermi_level_per_eV_per_atom": 0.59, "unenhanced_sommerfeld_coefficient_mJ_per_K2_per_mol_of_atoms": 1.4, "density_g_per_cm3": 7.17, "volume_Å3_per_atom": 15.55, "magnetic_order": "antiferromagnetic", "kind_of_order_is_decided_in_this_method": true, "net_moment_μB_per_formula_unit": 0.0, "dimensions_of_bonding": 3, "is_polar": false, "nearest_neighbours_Å": {"Ti–Pd": 2.67, "Ti–Ti": 2.7, "Pd–Zn": 2.72}, "neighbours": {"Ti1": "9 Ti (3 at 2.70, 3 at 2.73 and 3 at 3.17 Å), 4 Pd (1 at 2.71 and 3 at 3.13 Å) and 1 Zn at 2.79 Å", "Ti2": "4 Pd (3 at 2.67 and 1 at 2.76 Å), 7 Ti (3 at 2.73, 1 at 2.89 and 3 at 3.17 Å) and 3 Zn at 3.11 Å", "Pd": "8 Ti (5 at 2.67 to 2.76 and 3 at 3.13 Å) and 3 Zn at 2.72 Å", "Zn": "6 Pd at 2.72 Å and 8 Ti (2 at 2.79 and 6 at 3.11 Å)"}, "shortest_distances_of_other_pairs_Å": {"Pd–Pd": 3.19}, "lowest_mixture_of_other_formulas": [{"formula": "Ti2Pd", "space_group": "I4/mmm", "share_of_atoms": 0.643, "formation_energy_eV_per_atom": -0.453, "structure_is_from": "the Materials Project"}, {"formula": "TiPdZn", "space_group": "P6_3/mmc", "share_of_atoms": 0.214, "formation_energy_eV_per_atom": -0.524, "structure_is_by_analogy": true}, {"formula": "TiZn", "space_group": "P4/mmm", "share_of_atoms": 0.143, "formation_energy_eV_per_atom": -0.263, "structure_is_by_analogy": true}], "energy_above_that_mixture_meV_per_atom": 54}, "run_times": {"relaxation_and_ground_state": ["The learned potential PET-MAD, first guess at the structure, which DFT may not use (7 atoms): 12 s on 4 vCPUs (AMD EPYC).", "r²SCAN single point, 10 runs: from 8 s (7 atoms, 320 k-points, light settings) to 26 s (7 atoms, 864 k-points, spin-polarised) on 4 vCPUs (AMD EPYC), summing to 2.6 min.", "r²SCAN single point, 5 runs (spin-polarised): from 15 s (14 atoms, 432 k-points) to 43 s (28 atoms, 128 k-points, light settings) on 16 vCPUs (AMD EPYC), summing to 1.9 min.", "r²SCAN relaxation, 2 runs (spin-polarised): 14 s (7 atoms, 392 k-points, 7 steps) and 22 s (14 atoms, 432 k-points, 4 steps) on 16 vCPUs (AMD EPYC).", "r²SCAN single point (14 atoms, 160 k-points, spin-polarised, light settings): 18 s on 16 vCPUs (AMD EPYC).", "r²SCAN single point with band energies (14 atoms, 432 k-points, bands at 111 k-points, spin-polarised): 28 s on 16 vCPUs (AMD EPYC).", "Together these used 64 vCPU-minutes."]}}